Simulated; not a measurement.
{"formula": "Sr2Pd3Sn4Ge", "space_group": "P-4m2", "property": "orbital make-up of the electronic states", "method": {"name": "r²SCAN, with Löwdin's projections of the states", "program": "our DFT code", "known_error": "In our tests on 61 crystals, our DFT code and VASP agreed within 0.05 eV on a centre and 1 point on a share nine times in ten, but another choice of orbitals often changes a share by 10 to 60% of itself, and typically moves a centre by 0.1 eV, or by 0.3 for an early metal's d and 0.7 for a metal's p."}, "notes": ["Our DFT code projects the states on free atoms' orbitals, made orthogonal by Löwdin's method, and our own script averages over energy, so counts and shares are approximate.", "A shell's centre is the mean energy of the middle 80% of its filled states, over all its element's atoms, and its marks are the means around their 10% and 90% points. Its count includes its share of the bonds, so a formally empty shell has one too.", "Energies are from the Fermi level, and states are counted down to −12 eV, or −17 for Sn 5s, Sn 5p, Ge 4s and Ge 4p. A shell may have gaps between its marks, so its centre is a mean and needn't be a level. Weight in a distant band can pull a mark far out, and the centre too.", "Densities of states are of both spins, and are converged to about 5%, except beside narrow peaks and in dips. Those at the Fermi level are averaged over about 0.1 eV, so beside a steep edge they take in its tail.", "The rest of the states lies in shells that aren't named, such as most elements' outer s, or in no orbital, as between the atoms. Most metals' empty p shells aren't projected on, so their neighbours' counts and shares take in part of that weight.", "The empty d shell of Sr is projected on for the shares, and not for the counts.", "The d shell of Sr is wide enough to take in part of the neighbours' states, so its weight at the Fermi level can be too high.", "These states are calculated without spin–orbit coupling, which would split Sn 5p."], "values": {"filled_shells": {"Pd 4d": {"electrons_per_atom": 9.4, "centre_eV": -3.26, "lower_mark_eV": -4.5, "upper_mark_eV": -1.9}, "Sn 5s": {"electrons_per_atom": 1.5, "centre_eV": -7.49, "lower_mark_eV": -9.9, "upper_mark_eV": -2.1}, "Sn 5p": {"electrons_per_atom": 2.9, "centre_eV": -2.91, "lower_mark_eV": -6.4, "upper_mark_eV": -0.5}, "Ge 4s": {"electrons_per_atom": 1.5, "centre_eV": -8.4, "lower_mark_eV": -10.8, "upper_mark_eV": -2.0}, "Ge 4p": {"electrons_per_atom": 2.8, "centre_eV": -3.62, "lower_mark_eV": -8.0, "upper_mark_eV": -0.9}}, "states_at_the_fermi_level_per_eV_per_atom": 0.38, "mean_states_per_eV_per_atom_in_ranges_from_the_fermi_level": {"−1.5 to 0 eV": 0.46, "−0.3 to 0 eV": 0.41, "0 to 0.3 eV": 0.4, "0 to 1.5 eV": 0.35}, "shares_at_the_fermi_level_percent": {"Sn 5p": 43, "Sr 4d": 18, "Pd 4d": 16, "Sn 5s": 6, "Ge 4p": 6, "Ge 4s": 3, "the rest": 9}, "states_at_the_fermi_level_per_eV_per_atom_of_its_element": {"Sr 4d": 0.34, "Pd 4d": 0.21, "Sn 5s": 0.059, "Sn 5p": 0.4, "Ge 4s": 0.094, "Ge 4p": 0.21}}, "structure": {"cell": {"a": 4.618, "c": 11.138}, "sites": [["Sr", "2g", 0, 0.5, 0.2491], ["Pd", "1a", 0, 0, 0], ["Pd", "2g", 0, 0.5, 0.6275], ["Sn", "1c", 0.5, 0.5, 0.5], ["Sn", "1d", 0, 0, 0.5], ["Sn", "2g", 0, 0.5, 0.8639], ["Ge", "1b", 0.5, 0.5, 0]], "relaxed_in": "r²SCAN", "starting_structure": "a calculated one from the Alexandria database"}, "ground_state": {"method": "r²SCAN", "program": "our DFT code", "energy_above_hull_meV_per_atom": 45, "magnetic_order": "none"}, "notes_on_the_results": {"notes": ["Within 1.5 eV of the Fermi level the density of states, per eV and atom and averaged over about 0.1 eV, is highest (0.55) at −1.05 eV. Within 1.5 eV of the Fermi level it is lowest (0.28) at +0.90 eV."]}, "run_times": {"this_property": ["Our DFT code, r²SCAN single point with density of states, 2 runs (10 atoms, 256 k-points, 1,176-point k-mesh for the density of states): 36 to 38 s each on 16 vCPUs (AMD EPYC).", "Of these, the runs added for the analysis of the shells (methods run: r²SCAN) used 9.6 vCPU-minutes.", "Of these, the runs added for the analysis of the Fermi level (methods run: r²SCAN) used 10 vCPU-minutes.", "A calculation may also rest on runs that weren't added for it."]}}